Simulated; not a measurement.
{"material": "amorphous Si₀.₈Ta₀.₂O₁.₅₃N₀.₃₈ on GaSb", "family": "amorphous insulators on silicon, germanium and other cubic channels", "design": {"channel": "GaSb", "host": "Si", "guest": "Ta", "share": 0.2, "nitrogen": 0.2}, "what": "one periodic stack of amorphous Si₀.₈Ta₀.₂O₁.₅₃N₀.₃₈ and GaSb(001), with two interfaces", "formula": "Ga48Ta12N26O99Sb40Si48", "method": "A stack is periodic, with two abrupt interfaces on GaSb(001), and has no native oxide, interlayer, hydrogen or fixed charge. Both of the channel's faces end in Ga. The insulator has just enough extra anions to take the electrons of the faces' cut bonds. The insulator was melted and quenched between the faces by the learned potential PET-MAD, with every mass set to 25 u, under restraints that keep the channel whole, its back bonds free of anions, the anions apart and the film unpolarised. Then r²SCAN relaxed it for up to about eight steps at one k-point, with the channel's inner planes held, and lined up the two sides by the potentials at their atoms. The insulator's edges are medians over 6 cells of the glass alone, which PET-MAD quenched and r²SCAN relaxed. They are from PBE0 with 1/ε∞ of exact exchange, in one snapshot of PET-MAD's zero-point and 300 K vibrations. The channel's edges are HSE06's at r²SCAN's lattice, with the valence edge raised as spin–orbit coupling raises r²SCAN's. The code is our DFT code, but for the channel's lattice and spin–orbit shift and the glass's ε∞, which are VASP's.", "check_against_measurements": {"summary": "This method failed its check, against internal photoemission from one group on 12 channels and photoemission from seven groups on silicon. Between channels, a change in the insulator's conduction edge over the channel's valence edge was 0.68 eV off (root mean square), where 0.5 was allowed and predicting no change gives 0.70. A change of insulator was 0.69 eV off for electrons, against 0.64, and 0.87 for holes, against 0.92. Without silica, both were about twice as far off as predicting no change. Against internal photoemission, the conduction edges of insulators other than silica lay 0.5 eV too low on silicon, on average, and 0.5 eV too high on germanium. Barriers for holes were 0.7 eV too high on average, and Al₂O₃'s and HfO₂'s on silicon 0.9 to 2.3 eV too high. Nine of the alloy channels weren't compared, SiGe among them. The channel's gap, which the barrier for electrons subtracts, is unchecked, as are the density, the permittivity and the bonds.", "properties": {}}, "caveats": ["The potential feels no long-range field, and it sets where the ions near the interface end up, and so the interface's dipole. Melting eight pairs again in r²SCAN moved their mean barriers by up to 0.7 eV, and the standard errors leave that out.", "A stack has a gap if r²SCAN gives it over 0.3 eV at its one k-point. The others are averaged in, and the mean is unsound if they are the majority.", "By our own rule, a cell is partly crystallised if its cations' strongest Bragg peak is over half a perfect crystal's. Glassy ones have 0.15 to 0.4 of it, and some lie between.", "The hybrid's gaps of these glasses can miss those of real films by about 2 eV either way. Silica's is 9.9 eV against a measured 8.9 (Afanas'ev and Stesmans, 2000)."], "this_stack": {"electron_barrier_ev": 2.631, "hole_barrier_ev": 3.221, "r2scan_gap_at_one_k_point_ev": 0.236}, "mean_of_all_stacks": {"electron_barrier_ev": 2.53, "hole_barrier_ev": 3.318, "percent_with_a_gap": 70.0}, "partly_crystallised": false, "strongest_bragg_peak_of_the_cations": 0.173, "mean_atom_of_the_channel_faces": {"bonds_to_insulator_anions": 2.0, "bonds_to_insulator_cations": 0.25, "bonds_along_the_face": 0.0, "share_with_under_four_bonds": 0.125}, "largest_force_left_ev_angstrom": 0.215, "quench_ps": 13.8, "structure_from_learned_potential": {"lattice_angstrom": [[12.272, 0.0, 0.0], [0.0, 12.272, 0.0], [0.0, 0.0, 34.249]], "sites_fractional": [["Ga", 0.0445, 0.9787, 0.4496], ["Ga", 0.1979, 0.2365, 0.4498], ["Ga", 0.9329, 0.6064, 0.4831], ["Ga", 0.3143, 0.7574, 0.4439], ["Ga", 0.5323, 0.0506, 0.4393], ["Ga", 0.7308, 0.2202, 0.4559], ["Ga", 0.5295, 0.5399, 0.4382], ["Ga", 0.7475, 0.7253, 0.4247], ["Sb", 0.1005, 0.3893, 0.4087], ["Sb", 0.3684, 0.1444, 0.404], ["Sb", 0.1574, 0.8655, 0.4004], ["Sb", 0.3783, 0.6145, 0.3935], ["Sb", 0.634, 0.3699, 0.407], ["Sb", 0.8844, 0.111, 0.4107], ["Sb", 0.6241, 0.8861, 0.4007], ["Sb", 0.9145, 0.6127, 0.4029], ["Ga", 0.9993, 0.249, 0.3626], ["Ga", 0.2617, 0.0086, 0.3577], ["Ga", 0.0124, 0.7547, 0.3581], ["Ga", 0.2343, 0.4829, 0.3583], ["Ga", 0.5057, 0.2557, 0.3594], ["Ga", 0.7568, 0.0083, 0.3594], ["Ga", 0.5022, 0.7554, 0.3563], ["Ga", 0.7577, 0.498, 0.3614], ["Sb", 0.125, 0.125, 0.3135], ["Sb", 0.375, 0.375, 0.3135], ["Sb", 0.125, 0.625, 0.3135], ["Sb", 0.375, 0.875, 0.3135], ["Sb", 0.625, 0.125, 0.3135], ["Sb", 0.875, 0.375, 0.3135], ["Sb", 0.625, 0.625, 0.3135], ["Sb", 0.875, 0.875, 0.3135], ["Ga", 0.0, 0.0, 0.2687], ["Ga", 0.25, 0.25, 0.2687], ["Ga", 0.0, 0.5, 0.2687], ["Ga", 0.25, 0.75, 0.2687], ["Ga", 0.5, 0.0, 0.2687], ["Ga", 0.75, 0.25, 0.2687], ["Ga", 0.5, 0.5, 0.2687], ["Ga", 0.75, 0.75, 0.2687], ["Sb", 0.125, 0.375, 0.2239], ["Sb", 0.375, 0.125, 0.2239], ["Sb", 0.125, 0.875, 0.2239], ["Sb", 0.375, 0.625, 0.2239], ["Sb", 0.625, 0.375, 0.2239], ["Sb", 0.875, 0.125, 0.2239], ["Sb", 0.625, 0.875, 0.2239], ["Sb", 0.875, 0.625, 0.2239], ["Ga", 0.0, 0.25, 0.1792], ["Ga", 0.25, 0.0, 0.1792], ["Ga", 0.0, 0.75, 0.1792], ["Ga", 0.25, 0.5, 0.1792], ["Ga", 0.5, 0.25, 0.1792], ["Ga", 0.75, 0.0, 0.1792], ["Ga", 0.5, 0.75, 0.1792], ["Ga", 0.75, 0.5, 0.1792], ["Sb", 0.125, 0.125, 0.1344], ["Sb", 0.375, 0.375, 0.1344], ["Sb", 0.125, 0.625, 0.1344], ["Sb", 0.375, 0.875, 0.1344], ["Sb", 0.625, 0.125, 0.1344], ["Sb", 0.875, 0.375, 0.1344], ["Sb", 0.625, 0.625, 0.1344], ["Sb", 0.875, 0.875, 0.1344], ["Ga", 0.9978, 0.0037, 0.0888], ["Ga", 0.2449, 0.2544, 0.0896], ["Ga", 0.0007, 0.4993, 0.0908], ["Ga", 0.2473, 0.754, 0.0907], ["Ga", 0.4945, 0.0015, 0.0906], ["Ga", 0.7474, 0.2537, 0.0883], ["Ga", 0.5051, 0.4991, 0.0865], ["Ga", 0.7482, 0.748, 0.088], ["Sb", 0.1102, 0.369, 0.0442], ["Sb", 0.3731, 0.131, 0.0477], ["Sb", 0.1131, 0.8664, 0.0475], ["Sb", 0.3702, 0.6298, 0.0454], ["Sb", 0.6399, 0.3825, 0.0389], ["Sb", 0.8642, 0.123, 0.0447], ["Sb", 0.6076, 0.8672, 0.0468], ["Sb", 0.8856, 0.6245, 0.0446], ["Ga", 0.9787, 0.2458, 0.9954], ["Ga", 0.2459, 0.9919, 0.0088], ["Ga", 0.0021, 0.734, 0.9914], ["Ga", 0.2135, 0.5301, 0.0078], ["Ga", 0.5281, 0.2243, 0.0041], ["Ga", 0.7085, 0.0129, 0.0053], ["Ga", 0.461, 0.7772, 0.9973], ["Ga", 0.8088, 0.4801, 0.9929], ["Si", 0.7414, 0.5624, 0.6736], ["Si", 0.106, 0.5333, 0.5416], ["N", 0.63, 0.5407, 0.8501], ["O", 0.4386, 0.8935, 0.7936], ["N", 0.2176, 0.9564, 0.7732], ["O", 0.6131, 0.9342, 0.5357], ["O", 0.7692, 0.1918, 0.9303], ["Si", 0.2359, 0.3361, 0.5376], ["O", 0.3278, 0.2799, 0.7141], ["O", 0.8546, 0.9055, 0.8355], ["Si", 0.5517, 0.9387, 0.7724], ["Ta", 0.054, 0.7317, 0.7722], ["O", 0.4756, 0.5316, 0.905], ["O", 0.8907, 0.2686, 0.803], ["O", 0.7205, 0.26, 0.6201], ["O", 0.4629, 0.5687, 0.4855], ["O", 0.0536, 0.7832, 0.8237], ["Si", 0.8467, 0.6365, 0.925], ["Si", 0.8406, 0.8766, 0.9412], ["O", 0.0468, 0.8971, 0.8855], ["Ta", 0.0895, 0.4392, 0.6818], ["O", 0.712, 0.4069, 0.9209], ["O", 0.8231, 0.5581, 0.8861], ["Si", 0.0665, 0.7868, 0.5189], ["O", 0.1233, 0.0829, 0.5428], ["N", 0.252, 0.2347, 0.5037], ["Si", 0.7826, 0.0885, 0.9003], ["Si", 0.3456, 0.3661, 0.6791], ["Ta", 0.5057, 0.5605, 0.726], ["N", 0.9323, 0.6548, 0.7627], ["O", 0.7412, 0.3068, 0.7462], ["O", 0.2366, 0.8688, 0.8486], ["O", 0.8176, 0.7649, 0.9165], ["O", 0.6064, 0.3057, 0.6849], ["Si", 0.8535, 0.5485, 0.7528], ["Si", 0.3697, 0.0327, 0.5573], ["O", 0.833, 0.5368, 0.7058], ["Ta", 0.1112, 0.0571, 0.7627], ["Si", 0.8963, 0.8744, 0.5798], ["Si", 0.8227, 0.7888, 0.6554], ["O", 0.8066, 0.6889, 0.4922], ["Si", 0.6055, 0.0424, 0.5629], ["O", 0.7108, 0.7352, 0.8206], ["O", 0.6708, 0.0341, 0.8847], ["Si", 0.9564, 0.109, 0.6119], ["O", 0.118, 0.5746, 0.7096], ["O", 0.5121, 0.8728, 0.6592], ["O", 0.565, 0.4265, 0.7474], ["Ta", 0.3908, 0.8521, 0.8539], ["Si", 0.4073, 0.6211, 0.7979], ["Si", 0.5273, 0.1802, 0.776], ["N", 0.6009, 0.7131, 0.5226], ["N", 0.932, 0.2289, 0.5846], ["N", 0.5808, 0.1619, 0.8235], ["O", 0.738, 0.9143, 0.9662], ["Si", 0.4276, 0.6529, 0.916], ["O", 0.128, 0.5838, 0.7924], ["N", 0.0159, 0.3757, 0.64], ["O", 0.0004, 0.8361, 0.5558], ["O", 0.1939, 0.1839, 0.7666], ["O", 0.2324, 0.4245, 0.6666], ["O", 0.7648, 0.292, 0.5049], ["O", 0.4857, 0.0949, 0.5569], ["O", 0.109, 0.3768, 0.7307], ["N", 0.9635, 0.8689, 0.967], ["Si", 0.3481, 0.964, 0.9422], ["Si", 0.5869, 0.269, 0.856], ["O", 0.6128, 0.0064, 0.6088], ["Si", 0.6573, 0.6176, 0.8078], ["O", 0.3664, 0.8982, 0.9845], ["Si", 0.4841, 0.8286, 0.7017], ["N", 0.904, 0.3305, 0.8868], ["O", 0.2643, 0.3835, 0.7789], ["O", 0.5293, 0.06, 0.7561], ["N", 0.3487, 0.4006, 0.5599], ["O", 0.771, 0.5905, 0.9598], ["O", 0.1046, 0.3061, 0.9272], ["O", 0.4551, 0.702, 0.7059], ["O", 0.6208, 0.1195, 0.9897], ["Si", 0.9359, 0.1125, 0.702], ["O", 0.0578, 0.4934, 0.9021], ["N", 0.0509, 0.6434, 0.5159], ["Ta", 0.7827, 0.2535, 0.5703], ["O", 0.3406, 0.7333, 0.8073], ["Si", 0.1666, 0.1439, 0.5822], ["Si", 0.3127, 0.87, 0.5225], ["Si", 0.614, 0.3102, 0.7336], ["O", 0.1391, 0.6642, 0.984], ["O", 0.4554, 0.7266, 0.8751], ["O", 0.0067, 0.8804, 0.7522], ["N", 0.1356, 0.0944, 0.4625], ["N", 0.154, 0.2829, 0.5765], ["N", 0.0401, 0.1276, 0.9663], ["O", 0.5752, 0.862, 0.7348], ["O", 0.3162, 0.1999, 0.905], ["Si", 0.439, 0.1878, 0.9248], ["O", 0.9, 0.0063, 0.5893], ["N", 0.5372, 0.6296, 0.7815], ["O", 0.8613, 0.0166, 0.7211], ["O", 0.2928, 0.1024, 0.5872], ["O", 0.7442, 0.5542, 0.7798], ["N", 0.3848, 0.7838, 0.4917], ["O", 0.794, 0.4047, 0.5616], ["Si", 0.3305, 0.542, 0.5718], ["O", 0.372, 0.8902, 0.7152], ["O", 0.3982, 0.5411, 0.8345], ["Ta", 0.17, 0.1683, 0.9219], ["O", 0.4003, 0.2156, 0.7824], ["O", 0.0234, 0.8532, 0.4808], ["O", 0.3768, 0.8984, 0.5645], ["Si", 0.2964, 0.2671, 0.7604], ["O", 0.6318, 0.5912, 0.6976], ["O", 0.9091, 0.1215, 0.6561], ["Si", 0.7888, 0.4233, 0.514], ["O", 0.5437, 0.2122, 0.8967], ["O", 0.0611, 0.0724, 0.7103], ["O", 0.4903, 0.7087, 0.9519], ["O", 0.6228, 0.1251, 0.4691], ["O", 0.347, 0.5708, 0.7581], ["O", 0.7017, 0.1285, 0.5541], ["N", 0.6452, 0.9449, 0.8096], ["O", 0.0196, 0.4561, 0.5664], ["O", 0.7157, 0.4592, 0.6464], ["N", 0.2182, 0.0174, 0.9514], ["Si", 0.4203, 0.3907, 0.6039], ["O", 0.4985, 0.3659, 0.8513], ["Ta", 0.3038, 0.841, 0.761], ["O", 0.5516, 0.373, 0.6082], ["O", 0.6885, 0.5068, 0.5085], ["O", 0.2052, 0.4789, 0.9581], ["O", 0.8958, 0.4636, 0.4923], ["N", 0.0796, 0.095, 0.8878], ["Ta", 0.9573, 0.0146, 0.8551], ["Si", 0.8841, 0.8901, 0.7333], ["Si", 0.6849, 0.6341, 0.4933], ["Si", 0.4991, 0.4951, 0.8602], ["Si", 0.1233, 0.8104, 0.8623], ["O", 0.3801, 0.3083, 0.6387], ["Ta", 0.1459, 0.6002, 0.9307], ["O", 0.9729, 0.6407, 0.943], ["O", 0.4809, 0.9782, 0.8591], ["N", 0.9053, 0.3647, 0.9606], ["N", 0.8488, 0.1322, 0.859], ["Si", 0.8674, 0.3074, 0.7584], ["O", 0.1957, 0.7431, 0.7449], ["O", 0.3976, 0.6402, 0.5515], ["O", 0.4382, 0.0587, 0.9376], ["O", 0.299, 0.6408, 0.923], ["O", 0.8806, 0.8076, 0.6968], ["O", 0.9129, 0.4309, 0.7597], ["O", 0.4457, 0.2657, 0.9622], ["O", 0.7937, 0.8544, 0.7643], ["Si", 0.653, 0.8149, 0.5516], ["O", 0.016, 0.057, 0.806], ["Si", 0.2036, 0.101, 0.505], ["O", 0.194, 0.8153, 0.5275], ["Si", 0.726, 0.4666, 0.8765], ["Si", 0.4631, 0.6765, 0.5123], ["O", 0.4221, 0.4665, 0.6928], ["O", 0.9243, 0.2242, 0.7274], ["O", 0.9088, 0.8148, 0.6216], ["O", 0.391, 0.5198, 0.6139], ["O", 0.7224, 0.8736, 0.6538], ["Si", 0.6113, 0.8875, 0.6292], ["N", 0.877, 0.9926, 0.914], ["N", 0.3097, 0.0099, 0.5118], ["O", 0.1332, 0.706, 0.8888], ["Si", 0.8426, 0.2674, 0.8467], ["Si", 0.7547, 0.8567, 0.8093], ["N", 0.6449, 0.6347, 0.4462], ["Si", 0.0025, 0.3828, 0.9166], ["O", 0.1726, 0.4402, 0.5162], ["O", 0.3537, 0.879, 0.9076], ["Ta", 0.0373, 0.992, 0.9406], ["Si", 0.8105, 0.3169, 0.9255], ["N", 0.7169, 0.3314, 0.8524], ["O", 0.7802, 0.6658, 0.6486], ["O", 0.6029, 0.7964, 0.5952], ["Ta", 0.1941, 0.5077, 0.7546], ["O", 0.2019, 0.577, 0.5718], ["Si", 0.5967, 0.0328, 0.8451], ["Si", 0.0317, 0.343, 0.5927], ["O", 0.0878, 0.0997, 0.6168], ["O", 0.7844, 0.8338, 0.5586], ["Si", 0.6433, 0.3501, 0.6418]]}, "structure_after_r2scan": {"lattice_angstrom": [[12.272, 0.0, 0.0], [0.0, 12.272, 0.0], [0.0, 0.0, 34.249]], "sites_fractional": [["Ga", 0.0374, 0.9854, 0.45], ["Ga", 0.196, 0.2415, 0.4511], ["Ga", 0.9251, 0.6105, 0.4827], ["Ga", 0.3038, 0.7598, 0.4461], ["Ga", 0.5292, 0.0497, 0.4404], ["Ga", 0.7248, 0.2258, 0.4564], ["Ga", 0.5196, 0.542, 0.4395], ["Ga", 0.7445, 0.728, 0.4285], ["Sb", 0.1018, 0.3893, 0.4074], ["Sb", 0.3656, 0.1446, 0.405], ["Sb", 0.1534, 0.8691, 0.4018], ["Sb", 0.3708, 0.6199, 0.3947], ["Sb", 0.6291, 0.3739, 0.4076], ["Sb", 0.8795, 0.1149, 0.4117], ["Sb", 0.6234, 0.8871, 0.4011], ["Sb", 0.9087, 0.6164, 0.4027], ["Ga", 0.997, 0.248, 0.3626], ["Ga", 0.2605, 0.0083, 0.3583], ["Ga", 0.0126, 0.7563, 0.3584], ["Ga", 0.2346, 0.4858, 0.3579], ["Ga", 0.504, 0.2553, 0.3599], ["Ga", 0.7572, 0.0094, 0.3595], ["Ga", 0.5012, 0.755, 0.3574], ["Ga", 0.7552, 0.4985, 0.3616], ["Sb", 0.125, 0.125, 0.3135], ["Sb", 0.375, 0.375, 0.3135], ["Sb", 0.125, 0.625, 0.3135], ["Sb", 0.375, 0.875, 0.3135], ["Sb", 0.625, 0.125, 0.3135], ["Sb", 0.875, 0.375, 0.3135], ["Sb", 0.625, 0.625, 0.3135], ["Sb", 0.875, 0.875, 0.3135], ["Ga", 0.0, 0.0, 0.2687], ["Ga", 0.25, 0.25, 0.2687], ["Ga", 0.0, 0.5, 0.2687], ["Ga", 0.25, 0.75, 0.2687], ["Ga", 0.5, 0.0, 0.2687], ["Ga", 0.75, 0.25, 0.2687], ["Ga", 0.5, 0.5, 0.2687], ["Ga", 0.75, 0.75, 0.2687], ["Sb", 0.125, 0.375, 0.2239], ["Sb", 0.375, 0.125, 0.2239], ["Sb", 0.125, 0.875, 0.2239], ["Sb", 0.375, 0.625, 0.2239], ["Sb", 0.625, 0.375, 0.2239], ["Sb", 0.875, 0.125, 0.2239], ["Sb", 0.625, 0.875, 0.2239], ["Sb", 0.875, 0.625, 0.2239], ["Ga", 0.0, 0.25, 0.1792], ["Ga", 0.25, 0.0, 0.1792], ["Ga", 0.0, 0.75, 0.1792], ["Ga", 0.25, 0.5, 0.1792], ["Ga", 0.5, 0.25, 0.1792], ["Ga", 0.75, 0.0, 0.1792], ["Ga", 0.5, 0.75, 0.1792], ["Ga", 0.75, 0.5, 0.1792], ["Sb", 0.125, 0.125, 0.1344], ["Sb", 0.375, 0.375, 0.1344], ["Sb", 0.125, 0.625, 0.1344], ["Sb", 0.375, 0.875, 0.1344], ["Sb", 0.625, 0.125, 0.1344], ["Sb", 0.875, 0.375, 0.1344], ["Sb", 0.625, 0.625, 0.1344], ["Sb", 0.875, 0.875, 0.1344], ["Ga", 0.9949, 0.006, 0.0892], ["Ga", 0.2435, 0.2556, 0.0894], ["Ga", 0.9998, 0.4996, 0.0902], ["Ga", 0.2469, 0.7537, 0.0904], ["Ga", 0.4927, 0.0025, 0.0908], ["Ga", 0.7452, 0.2561, 0.0881], ["Ga", 0.5034, 0.5012, 0.0862], ["Ga", 0.7459, 0.7487, 0.088], ["Sb", 0.108, 0.3678, 0.0427], ["Sb", 0.369, 0.1295, 0.0471], ["Sb", 0.109, 0.8669, 0.0477], ["Sb", 0.3674, 0.6302, 0.0439], ["Sb", 0.6349, 0.3822, 0.0381], ["Sb", 0.8597, 0.1217, 0.0442], ["Sb", 0.6038, 0.8671, 0.0465], ["Sb", 0.8806, 0.6245, 0.0445], ["Ga", 0.9723, 0.2453, 0.9946], ["Ga", 0.2401, 0.9916, 0.0086], ["Ga", 0.9955, 0.7379, 0.9926], ["Ga", 0.2105, 0.5292, 0.0067], ["Ga", 0.5226, 0.224, 0.0038], ["Ga", 0.7022, 0.0139, 0.005], ["Ga", 0.4558, 0.78, 0.9971], ["Ga", 0.7997, 0.4815, 0.993], ["Si", 0.697, 0.5755, 0.6745], ["Si", 0.0964, 0.5398, 0.5426], ["N", 0.6169, 0.5428, 0.854], ["O", 0.4277, 0.8908, 0.7912], ["N", 0.205, 0.9416, 0.771], ["O", 0.5967, 0.9413, 0.5358], ["O", 0.763, 0.1926, 0.9293], ["Si", 0.2264, 0.3431, 0.5397], ["O", 0.3348, 0.2514, 0.7165], ["O", 0.8432, 0.9061, 0.8351], ["Si", 0.5406, 0.9404, 0.7714], ["Ta", 0.0451, 0.7274, 0.7705], ["O", 0.46, 0.5358, 0.9078], ["O", 0.8803, 0.2889, 0.8019], ["O", 0.7081, 0.2668, 0.6205], ["O", 0.4523, 0.5739, 0.4866], ["O", 0.0405, 0.7769, 0.8223], ["Si", 0.839, 0.6391, 0.9255], ["Si", 0.8337, 0.8789, 0.9405], ["O", 0.0369, 0.8958, 0.884], ["Ta", 0.0797, 0.4214, 0.6825], ["O", 0.7042, 0.4073, 0.9223], ["O", 0.8141, 0.5595, 0.8869], ["Si", 0.056, 0.7921, 0.5197], ["O", 0.1082, 0.0918, 0.543], ["N", 0.2418, 0.2413, 0.5056], ["Si", 0.7758, 0.0908, 0.8988], ["Si", 0.3309, 0.3417, 0.6822], ["Ta", 0.4776, 0.5566, 0.7264], ["N", 0.9287, 0.6474, 0.7564], ["O", 0.7198, 0.2881, 0.749], ["O", 0.2238, 0.8667, 0.8473], ["O", 0.8098, 0.7668, 0.9162], ["O", 0.5912, 0.3006, 0.6848], ["Si", 0.8284, 0.5556, 0.7535], ["Si", 0.355, 0.0397, 0.5583], ["O", 0.7516, 0.5823, 0.7166], ["Ta", 0.0982, 0.0432, 0.7608], ["Si", 0.8819, 0.8781, 0.5794], ["Si", 0.8014, 0.792, 0.6549], ["O", 0.7955, 0.6953, 0.4888], ["Si", 0.5881, 0.0478, 0.564], ["O", 0.6943, 0.7383, 0.8222], ["O", 0.6639, 0.0353, 0.8832], ["Si", 0.9423, 0.1129, 0.6124], ["O", 0.1517, 0.5501, 0.7008], ["O", 0.4961, 0.8557, 0.658], ["O", 0.5599, 0.4327, 0.7425], ["Ta", 0.3784, 0.854, 0.8524], ["Si", 0.4005, 0.6197, 0.8003], ["Si", 0.5131, 0.1805, 0.7777], ["N", 0.5902, 0.7194, 0.5217], ["N", 0.9186, 0.2328, 0.5851], ["N", 0.5741, 0.1651, 0.8235], ["O", 0.7314, 0.9158, 0.9658], ["Si", 0.4167, 0.6603, 0.9167], ["O", 0.118, 0.5802, 0.7892], ["N", 0.9943, 0.3869, 0.6393], ["O", 0.9866, 0.8394, 0.5559], ["O", 0.1829, 0.1706, 0.7651], ["O", 0.2044, 0.3483, 0.6687], ["O", 0.755, 0.2974, 0.5055], ["O", 0.4702, 0.1034, 0.5568], ["O", 0.0799, 0.3842, 0.7362], ["N", 0.9569, 0.8707, 0.966], ["Si", 0.3396, 0.9639, 0.9418], ["Si", 0.5783, 0.2704, 0.8572], ["O", 0.5868, 0.0072, 0.6095], ["Si", 0.6467, 0.6166, 0.8115], ["O", 0.358, 0.8978, 0.9838], ["Si", 0.468, 0.8315, 0.7026], ["N", 0.8952, 0.3336, 0.8866], ["O", 0.2564, 0.3719, 0.7757], ["O", 0.5191, 0.0631, 0.756], ["N", 0.3383, 0.4067, 0.5633], ["O", 0.7636, 0.5936, 0.9604], ["O", 0.0977, 0.3075, 0.9257], ["O", 0.4245, 0.7124, 0.7167], ["O", 0.6185, 0.1229, 0.9887], ["Si", 0.9203, 0.1095, 0.7022], ["O", 0.0476, 0.496, 0.9027], ["N", 0.0417, 0.6488, 0.516], ["Ta", 0.77, 0.2587, 0.5706], ["O", 0.3313, 0.7316, 0.8064], ["Si", 0.1514, 0.1515, 0.5828], ["Si", 0.3003, 0.8755, 0.5245], ["Si", 0.5974, 0.3077, 0.7334], ["O", 0.13, 0.6629, 0.9848], ["O", 0.4428, 0.7289, 0.8742], ["O", 0.9956, 0.879, 0.7505], ["N", 0.1274, 0.1025, 0.4626], ["N", 0.1395, 0.2905, 0.5772], ["N", 0.0354, 0.1277, 0.9654], ["O", 0.5657, 0.868, 0.7326], ["O", 0.3089, 0.1975, 0.9049], ["Si", 0.431, 0.1861, 0.9251], ["O", 0.8883, 0.0093, 0.5896], ["N", 0.5298, 0.6215, 0.7823], ["O", 0.8461, 0.0135, 0.7214], ["O", 0.2777, 0.1102, 0.5877], ["O", 0.7474, 0.5511, 0.7911], ["N", 0.3723, 0.7874, 0.4941], ["O", 0.7833, 0.4102, 0.5624], ["Si", 0.3187, 0.5476, 0.5748], ["O", 0.3594, 0.9021, 0.7135], ["O", 0.3877, 0.5411, 0.8371], ["Ta", 0.1609, 0.1686, 0.9213], ["O", 0.3859, 0.2062, 0.7879], ["O", 0.017, 0.8584, 0.481], ["O", 0.3641, 0.9061, 0.5663], ["Si", 0.2875, 0.2506, 0.7615], ["O", 0.5674, 0.5911, 0.6832], ["O", 0.893, 0.1221, 0.6563], ["Si", 0.7785, 0.4288, 0.5149], ["O", 0.5355, 0.2091, 0.8968], ["O", 0.0459, 0.0696, 0.709], ["O", 0.4856, 0.7186, 0.9505], ["O", 0.6207, 0.1273, 0.4685], ["O", 0.3386, 0.565, 0.7619], ["O", 0.6862, 0.1327, 0.5565], ["N", 0.6354, 0.9476, 0.8081], ["O", 0.0071, 0.4628, 0.5656], ["O", 0.7105, 0.4588, 0.6536], ["N", 0.2095, 0.0165, 0.9509], ["Si", 0.4118, 0.3992, 0.6072], ["O", 0.4885, 0.3672, 0.8543], ["Ta", 0.2961, 0.8304, 0.7571], ["O", 0.5446, 0.3913, 0.6105], ["O", 0.6788, 0.5132, 0.509], ["O", 0.2004, 0.4815, 0.9564], ["O", 0.8842, 0.4693, 0.4922], ["N", 0.0721, 0.0944, 0.8866], ["Ta", 0.9479, 0.0142, 0.8543], ["Si", 0.8708, 0.8867, 0.733], ["Si", 0.6729, 0.6388, 0.4931], ["Si", 0.487, 0.4961, 0.8638], ["Si", 0.111, 0.8065, 0.8608], ["O", 0.3834, 0.309, 0.6407], ["Ta", 0.1361, 0.6031, 0.9312], ["O", 0.965, 0.6439, 0.9434], ["O", 0.4699, 0.981, 0.8567], ["N", 0.8997, 0.3649, 0.9603], ["N", 0.842, 0.1362, 0.8573], ["Si", 0.848, 0.3082, 0.7563], ["O", 0.1824, 0.7354, 0.7412], ["O", 0.3897, 0.6424, 0.5539], ["O", 0.4314, 0.0573, 0.9382], ["O", 0.2888, 0.6537, 0.9254], ["O", 0.8642, 0.8079, 0.6955], ["O", 0.8754, 0.4329, 0.7454], ["O", 0.4383, 0.2646, 0.9623], ["O", 0.7839, 0.8467, 0.7647], ["Si", 0.6407, 0.8222, 0.5506], ["O", 0.008, 0.0521, 0.8051], ["Si", 0.1917, 0.1079, 0.5061], ["O", 0.1823, 0.8205, 0.5298], ["Si", 0.7165, 0.4685, 0.8783], ["Si", 0.4518, 0.6801, 0.514], ["O", 0.376, 0.4566, 0.6999], ["O", 0.9073, 0.2217, 0.7271], ["O", 0.8863, 0.8128, 0.6202], ["O", 0.373, 0.5254, 0.6182], ["O", 0.7058, 0.8824, 0.6534], ["Si", 0.5937, 0.8871, 0.6289], ["N", 0.8689, 0.9945, 0.9128], ["N", 0.2953, 0.0147, 0.5131], ["O", 0.1235, 0.7015, 0.8867], ["Si", 0.834, 0.273, 0.8461], ["Si", 0.7426, 0.8571, 0.8095], ["N", 0.6348, 0.6374, 0.4456], ["Si", 0.9944, 0.3841, 0.9165], ["O", 0.1661, 0.4479, 0.5176], ["O", 0.3428, 0.8832, 0.9058], ["Ta", 0.0323, 0.991, 0.9397], ["Si", 0.8037, 0.3178, 0.9257], ["N", 0.707, 0.3341, 0.8534], ["O", 0.7488, 0.6721, 0.6489], ["O", 0.5933, 0.7988, 0.5941], ["Ta", 0.1872, 0.4981, 0.7535], ["O", 0.1906, 0.5833, 0.5735], ["Si", 0.5873, 0.0344, 0.8443], ["Si", 0.0166, 0.351, 0.5928], ["O", 0.0737, 0.1061, 0.6174], ["O", 0.772, 0.8432, 0.5557], ["Si", 0.6337, 0.355, 0.6438]]}, "definitions": "The barrier for holes is the channel's valence edge less the insulator's, and that for electrons is the insulator's conduction edge less the channel's. By our own rule, the glass's valence edge passes over one filled level for every 20 anions, which in oxides usually puts it 0.2 to 0.7 eV under the highest, and with nitrogen can put it further. Its conduction edge passes over up to as many empty levels that are spread over fewer than ten atoms.", "run_times": ["r²SCAN and HSE06 on the channel's crystal in our DFT code (8 atoms): 64 s on 16 vCPUs (AMD EPYC).", "melt, quench and vibrations of the glass with PET-MAD, 6 runs (116 atoms): 1,273 to 3,053 s each on 4 vCPUs (AMD EPYC, Intel Xeon).", "r²SCAN relaxation of the glass in our DFT code, 6 runs (116 atoms): 181 to 275 s each on 16 vCPUs (AMD EPYC, Intel Xeon).", "levels of the glass in our DFT code, once with HSE06 and twice with dielectric-dependent PBE0, 6 runs (116 atoms): 162 to 408 s each on 16 vCPUs (AMD EPYC, Intel Xeon).", "melt and quench of the insulator on the channel with PET-MAD, 10 runs (273 atoms): 1,223 to 1,454 s each on 16 vCPUs (AMD EPYC).", "r²SCAN relaxation of the stack in our DFT code, 10 runs (273 atoms): 373 to 966 s each on 16 vCPUs (AMD EPYC, Intel Xeon)."]}